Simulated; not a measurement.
{"formula": "LaAgInGa2", "space_group": "I-4m2", "property": "Bader charges", "method": {"name": "r²SCAN, with Bader's analysis of the density", "program": "our DFT code", "known_error": "In our tests on over 100 crystals, our DFT code's and VASP's mean charges of an element differed by 0.01 e in the median, and by about 0.3 e at most, in perchlorates, where our DFT code's match a calculation with all the electrons."}, "notes": ["A Bader charge is not an oxidation state: in a salt it's usually smaller, and in an alloy it also counts how the atoms share the space.", "Our own script averages the atoms' charges, and gives any maximum of the density on a bond between two like atoms of a non-metal or metalloid to those atoms.", "Electrons between the atoms, as in an electride, count as an atom's unless the density has a maximum there."], "structure": {"cell": {"a": 4.402, "c": 11.296}, "sites": [["La", "2a", 0, 0, 0], ["Ag", "2c", 0, 0.5, 0.25], ["In", "2d", 0, 0.5, 0.75], ["Ga", "4e", 0, 0, 0.3915]], "relaxed_in": "r²SCAN", "starting_structure": "a calculated one from the Alexandria database"}, "values": {"mean_charges_e": {"La": 1.47, "Ag": -0.54, "In": -0.02, "Ga": -0.45}, "mean_basin_volumes_Å3": {"La": 23.9, "Ag": 22.2, "In": 22.5, "Ga": 20.4}}, "ground_state": {"method": "r²SCAN", "program": "our DFT code", "energy_above_hull_meV_per_atom": 0, "magnetic_order": "none"}, "run_times": {"this_property": ["Our DFT code, r²SCAN single point with Bader charges (5 atoms, 864 k-points): 25 s on 4 vCPUs (AMD EPYC)."]}}